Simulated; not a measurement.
{"series": "the vacancy at site 220 in a stack of nitrided SiO₂ on Si(110), and in stacks of the same bonding, by the channel's share of Ge", "what_changes": "the channel's share of Ge", "about": "These values are gathered from the members' own records, and the series may have further members that aren't given here. A pair of members is compared in the methods that have both. The methods disagree on it if two put it in opposite orders, each by more than any stated margin, and it's otherwise too close to tell if one is within that margin. Signs are counted likewise. A percentage is null where the mean size is within the margin. Agreement between methods doesn't show that they're right.", "quantities": [{"quantity": "the formation energy of charge 0, in eV, with atoms exchanged with their elements", "methods_and_checks": ["Plane-wave PAW DFT, with waves that fade out about a cutoff of 510 eV and end at 561, the one k-point (¼, ¼, ¼) and 0.01 eV of Gaussian smearing. The meta-GGA r²SCAN and the screened hybrid HSE06 each relaxed all the atoms, at a fixed lattice. Each cell is a periodic stack of 200 to 350 atoms or so, and a charge's images are corrected for in a model of layered dielectrics. Each charge has the lowest form that a search found near that site with the charge kept at the defect. Where a level lies outside the stack's gap, one of its charges is only metastable, and may lie several eV over a form that gives its carrier to the bands. A layer's band edges are calculated apart, in the same functional on a k-mesh, and lined up by the potential at its inner atoms. They are the bulk material's, and lack a thin layer's confinement, though a monolayer's are those of the lone sheet. A crystal's have r²SCAN's shift from spin–orbit coupling, which nothing else has, and a glass's lie in the tails of its bands. Against 10 measured levels of dangling bonds at Si and SiC under SiO₂, HSE06 was 0.58 eV off on average (28% of the gap). That failed our check, as it did no better between like cases than predicting no change. On Si its +1/0 levels were on average 0.31 eV too low (28%), and its 0/−1 levels 0.13 eV too high (12%). On SiC those of a C adatom over a second-layer C, which may not be the measured centre, were 2.01 eV too high (62%). Against 46 measured levels of main-group defects in bulk crystals, placed in the middle of such stacks' channels, HSE06 gave a value for 43, and was 0.13 eV off on average (7% of the gap). That missed our marks, but beat predicting no change between like cases. Against 24 measured levels of transition metals placed likewise, HSE06 was 0.18 eV off on average (13% of the gap). That passed our check. Against 9 measured levels in insulators, which are less surely assigned, HSE06 gave a value for 7, and was 0.54 eV off on average (8% of the insulator's calculated gap), mostly too low. That missed our marks, but beat predicting no change between like cases. Against 36 measured valence offsets at insulators, HSE06 was 0.73 eV off on average (36% of their size), mostly too low. That missed our marks, but beat predicting no change between like cases. HSE06's isotropic hyperfine couplings were a median of 22% from 9 measured ones. That missed our marks, but beat predicting no change between like cases."], "members": [{"member": "0%: a vacancy of O, 0.6 Å into the amorphous SiO₂ from interface 1, Si(110) under nitrided SiO₂ (at O220, which was bonded to two Si), from the valence edge of Si", "HSE06": 4.23, "HISS": 4.61, "r²SCAN": 4.39}, {"member": "25%: a vacancy of O, 0.6 Å into the amorphous SiO₂ from interface 1, strained Si₀.₇₅Ge₀.₂₅(110) under nitrided SiO₂ (at O220, which was bonded to two Si), from the valence edge of Si₀.₇₅Ge₀.₂₅", "HSE06": 4.18, "HISS": 4.57, "r²SCAN": 4.35}], "agreement": {"margin": 0.05, "all methods": {"on_each_member's_sign": {"agree": 2, "disagree": 0}, "on_each_pair's_order": {"agree": 0, "disagree": 0, "too_close_to_tell": 1}}, "HISS against HSE06": {"on_each_member's_sign": {"agree": 2, "disagree": 0}, "on_each_pair's_order": {"agree": 0, "disagree": 0, "too_close_to_tell": 1}, "mean_difference": 0.385, "mean_absolute_difference_as_percent_of_the_mean_size": 9.2, "mean_absolute_difference_in_changes_between_members_as_percent_of_their_mean_size": 20.0}, "r²SCAN against HSE06": {"on_each_member's_sign": {"agree": 2, "disagree": 0}, "on_each_pair's_order": {"agree": 0, "disagree": 0, "too_close_to_tell": 1}, "mean_difference": 0.165, "mean_absolute_difference_as_percent_of_the_mean_size": 3.9, "mean_absolute_difference_in_changes_between_members_as_percent_of_their_mean_size": 20.0}}}]}